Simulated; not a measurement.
{"formula": "Ca2SnO4", "space_group": "P4_2/ncm", "property": "band gap", "method": {"name": "HSE06, without phonons or spin–orbit coupling, but for the values that name the coupling", "program": "dft", "known_error": "In our tests on crystals other than halides to which it gave 4 to 6 eV, HSE06 missed 14 measured band gaps by 0.4 eV on average, nearly always too narrow, and 28 edges of absorption by as much, either way."}, "notes": ["HSE06's band edges were sought on its k-mesh, at points where the ground state's bands lie at or near their edges, and where its own levels pointed to a narrower gap. So a place that symmetry doesn't fix is usually taken from those bands, and is only rough.", "The change that spin–orbit coupling makes to the gap is from HSE06 made self-consistent with it.", "Coordinates of k are in the reciprocal axes of the conventional cell."], "structure": {"origin_choice": 2, "cell": {"a": 5.722, "c": 11.599}, "sites": [["Ca", "8i", 0.0247, 0.0247, 0.1494], ["Sn", "4c", 0, 0, 0.5], ["O", "4a", 0.75, 0.25, 0], ["O", "4e", 0.25, 0.25, 0.4542], ["O", "8i", 0.0641, 0.0641, 0.6698]], "relaxed_in": "r²SCAN", "starting_structure": "a guess, made by putting other elements into another crystal's structure, and relaxing or resizing it with learned potentials"}, "values": {"band_gap_eV": 4.77, "gap_type": "indirect", "valence_top_at": "near k = (0.35, 0.35, 0)", "conduction_bottom_at": "Γ", "least_direct_gap_eV": 4.8, "least_direct_gap_at": "Γ", "band_gap_with_spin_orbit_eV": 4.77, "gap_type_with_spin_orbit": "indirect, but nearly direct", "least_direct_gap_with_spin_orbit_eV": 4.8}, "measured": ["Measured on Ca2SnO4 (Pbam): band gap 5.05 eV."], "ground_state": {"method": "r²SCAN", "program": "dft", "energy_above_hull_meV_per_atom": 74, "band_gap_eV": 3.8, "band_gap_with_spin_orbit_eV": 3.8, "magnetic_order": "none"}, "notes_on_the_results": {"notes": ["The remaining notes are on the crystal's structure and ground state.", "The crystal lies 74 meV per atom above another structure of this formula, a measured one (COD 1529022) in space group Pbam."]}, "run_times": {"this_property": ["HSE06 single point with band energies, 2 runs (28 atoms): 14 s (8 k-points, bands at 1 k-point) and 28 s (16 k-points, bands at 5 k-points) on 16 vCPUs (AMD EPYC).", "HSE06+SOC single point with band energies (28 atoms, 8 k-points, bands at 1 k-point): 42 s on 32 vCPUs (AMD EPYC).", "Together these used 34 vCPU-minutes."]}}